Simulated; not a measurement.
{"formula": "YMnIrSi2", "space_group": "I-4m2", "property": "magnetic moments under pressure", "method": {"name": "r²SCAN, from cells of slightly less and more volume with the shape and atoms relaxed, at 0 K", "program": "dft", "known_error": "In our tests of r²SCAN on three strongly magnetic metals, the net moment's fall with pressure was within 12% of the measured one in two of them, but three times too small in YFe₂, and in 29 crystals whose d ln m/d ln V was 1 or more, another meta-GGA found no magnetic order in half, and typically differed by a factor of two in the rest."}, "notes": ["The values leave out spin–orbit coupling.", "The remaining notes are on the crystal's structure and ground state.", "r²SCAN can give a metal moments that are too large, or that the real one lacks, and can choose the wrong order."], "structure": {"cell": {"a": 3.969, "c": 10.363}, "sites": [["Y", "2a", 0, 0, 0], ["Mn", "2c", 0, 0.5, 0.25], ["Ir", "2d", 0, 0.5, 0.75], ["Si", "4e", 0, 0, 0.3844]], "relaxed_in": "r²SCAN", "starting_structure": "a calculated one from the Open Quantum Materials Database"}, "values": {"log_moment_slope_with_log_volume": 0.87, "hydrostatic_bulk_modulus_GPa": 149}, "ground_state": {"method": "r²SCAN", "program": "dft", "energy_above_hull_meV_per_atom": 0, "magnetic_order": "antiferromagnetic"}, "notes_on_the_results": {"notes": ["With 2% less and more volume (steps of 0.02 in ln V), and the shape and atoms relaxed, in the same magnetic order, the pressure changes by +3.11 and −2.84 GPa, which is a bulk modulus of 149 GPa. Each 1% of volume changes a by 0.34% and c by 0.32%.", "The integral of the spin density's size, which is 0.80 μB per atom, changes by −1.77% when squeezed and by +1.72% when stretched, so d ln m/d ln V is 0.87."]}, "run_times": {"this_property": ["r²SCAN relaxation in a fixed cell, 7 runs (10 atoms, 675 k-points, spin-polarised): from 27 s (1 step) to 84 s (4 steps) on 16 vCPUs (Intel Xeon), summing to 5.9 min."]}}